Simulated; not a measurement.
{"formula": "Ba2BeN2", "space_group": "I4/mmm", "property": "band gap", "method": {"name": "HSE06, without phonons or spin–orbit coupling, but for the values that name the coupling", "program": "dft", "known_error": "In our tests on 150 semiconductors to which it gave 1 to 4 eV, HSE06 missed the measured gap by 0.3 eV on average, and was up to about 1 eV too narrow in ionic ones."}, "notes": ["Coordinates of k are in the reciprocal axes of the conventional cell."], "values": {"band_gap_eV": 1.71, "gap_type": "direct", "valence_top_at": "zone-boundary point k = (0.5, 0.5, 0)", "conduction_bottom_at": "zone-boundary point k = (0.5, 0.5, 0)", "least_direct_gap_eV": 1.71, "band_gap_with_spin_orbit_eV": 1.69}, "structure": {"cell": {"a": 4.104, "c": 12.141}, "sites": [["Ba", "4e", 0, 0, 0.3495], ["Be", "2a", 0, 0, 0], ["N", "4e", 0, 0, 0.1271]], "relaxed_in": "r²SCAN", "starting_structure": "a calculated one, made by putting other elements into a structure from the Materials Project or the Crystallography Open Database and relaxing it with the learned potential PET-OMat"}, "ground_state": {"method": "r²SCAN", "program": "dft", "energy_above_hull_meV_per_atom": 30, "band_gap_eV": 1.13, "magnetic_order": "none"}, "notes_on_the_results": {"notes": ["The gap with spin–orbit coupling is HSE06's, less the 0.02 eV that the coupling takes from the gap in r²SCAN on this structure.", "In r²SCAN the coupling makes the gap indirect."]}, "run_times": {"this_property": ["HSE06 single point with band energies (5 atoms, 147 k-points, bands at 3 k-points): 9 s on 16 vCPUs (Intel Xeon).", "r²SCAN+SOC single point with band energies (5 atoms, 100 k-points, with a search for the band edges over many further k-points): 9 s on 16 vCPUs (Intel Xeon).", "Together these used 4.8 vCPU-minutes.", "Of these, the runs added for a study of the band edges with spin–orbit coupling (methods run: r²SCAN+SOC) used 2.4 vCPU-minutes.", "A calculation may also rest on runs that weren't added for it."]}}